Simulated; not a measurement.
{"formula": "TlCO3", "space_group": "R-3", "property": "refractive index and optical absorption", "method": {"name": "r²SCAN by independent particles, moved to HSE06's gap, without excitons, local fields, phonons or spin–orbit coupling", "program": "dft", "known_error": "In our tests on 54 crystals with direct gaps over 1.2 eV, it missed the refractive index measured below the gap by 3% on average, while Abbe numbers were about a quarter too high, and absorption near the edge was often only half the measured."}, "notes": ["Local fields, which are strong in a molecule or a molecular ion, would lower the index most along its bonds, and can halve the birefringence, though they hardly changed a carbonate's. If p, d or f levels of Tl form a band edge, spin–orbit coupling mixes them, which can brighten a weak or forbidden transition, though not one that parity forbids, and can shrink the spread between polarisations.", "The onsets share the error of HSE06's gap. In our tests on 150 semiconductors to which it gave 1 to 4 eV, HSE06 missed the measured gap by 0.3 eV on average, and was up to about 1 eV too narrow in ionic ones.", "Coordinates of k are in the reciprocal axes of the conventional cell.", "The remaining notes are on the crystal's structure and ground state.", "The gap in r²SCAN is typically 20 to 30% too narrow, by our tests."], "structure": {"cell": {"a": 5.027, "c": 20.104}, "sites": [["Tl", "3a", 0, 0, 0], ["Tl", "3b", 0, 0, 0.5], ["C", "6c", 0, 0, 0.2288], ["O", "18f", 0.0092, 0.2603, 0.2303]], "relaxed_in": "r²SCAN", "starting_structure": "a guess, made by putting other elements into another crystal's structure, and relaxing or resizing it with learned potentials"}, "values": {"refractive_index_at_long_wavelengths": 1.89, "electronic_permittivity": 3.56, "refractive_index_at_589_nm": 1.94, "refractive_index_at_589_nm_by_polarisation": {"across c": 2.02, "along c": 1.79}, "birefringence_at_long_wavelengths": 0.207, "birefringence_at_589_nm": 0.232, "abbe_number": 20, "onset_of_direct_absorption_at_1_per_μm_eV": 3.86, "onset_above_band_gap_eV": 0.83, "onset_of_direct_absorption_at_10_per_μm_eV": 4.4, "direct_absorption_at_589_nm_per_μm": 0, "efficiency_of_an_ideal_solar_cell_0.5_μm_thick_by_direct_absorption_percent": 0.1}, "ground_state": {"method": "r²SCAN", "program": "dft", "energy_above_hull_meV_per_atom": 0, "magnetic_order": "none"}, "notes_on_the_results": {"notes": ["Every transition is moved up by 0.98 eV, which makes the least direct gap 3.86 eV, as in HSE06. The band gap in HSE06 is 3.03 eV, and without phonons nothing is absorbed between the two.", "The transition across r²SCAN's least direct gap, at a point near k = (0.11, −0.04, 1.5), is weak: its Kane energy 2|p|²/m is 0.58 eV, as a mean over polarisations (0.00 across c and 1.8 along c). The first transition at that point whose mean Kane energy is 1 eV or more lies 1.65 eV higher.", "Some polarisation reaches 1 per μm at 3.86 eV, and at 4.01 eV all of them do, a spread of 0.15 eV. By axis, it is first reached at 4.01 eV across c and 3.86 eV along c.", "Up to 11 eV, the mean ε₂, smoothed by 0.1 eV, has 6 peaks, of which the lowest in energy and the most prominent are 3.6 at 4.5 eV, 3.2 at 6.2 eV, 3.1 at 7.6 eV and 4.4 at 9.1 eV.", "Sunlight (AM1.5G) offers 1.7 mA/cm² above the band gap of 3.03 eV, of which a film 500 nm thick on a mirror, with no reflection at its front, absorbs 0.0 by direct transitions. With only the radiative loss of a perfect absorber with that gap, a film's efficiency would be 0.1%. With so indirect a gap a real film also absorbs with a phonon's help, as silicon does, and could be far more efficient."]}, "run_times": {"this_property": ["HSE06 single point with band energies (10 atoms, 81 k-points, bands at 4 k-points): 14 s on 16 vCPUs (AMD EPYC).", "r²SCAN single point with independent-particle optics (10 atoms, 196 k-points, 67 bands, k·p interpolation between the k-points): 28 s on 4 vCPUs (Intel Xeon).", "r²SCAN single point with independent-particle optics (10 atoms, 196 k-points, 1 k-point for the optics, 17 empty bands): 11 s on 4 vCPUs (Intel Xeon).", "Together these used 6.3 vCPU-minutes."]}}